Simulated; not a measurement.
{"formula": "Mg3CuGa2", "space_group": "Ibam", "property": "plasma frequency and Fermi velocity", "method": {"name": "r²SCAN", "program": "The DFT code and BoltzTraP2 26.3.1", "known_error": "In our tests on 28 metals, its plasma frequencies missed the measured ones by 13% in the median and were mostly too high, most of all in the magnets Fe and FeSn, at 1.7 and 2.6 times the measured."}, "notes": ["BoltzTraP2 interpolated the bands from 9151 irreducible k-points. The sums over the Fermi surface are at 300 K, without spin–orbit coupling. The plasma frequency is Drude's, unscreened. All electrons are taken to have one mean free path λ, which isn't calculated. Correlations that make electrons heavier are left out."], "structure": {"cell": {"a": 5.443, "b": 14.426, "c": 5.554}, "sites": [["Mg", "4a", 0, 0, 0.25], ["Mg", "8j", 0.2167, 0.182, 0], ["Cu", "4b", 0.5, 0, 0.25], ["Ga", "8j", 0.208, 0.3744, 0]], "relaxed_in": "r²SCAN", "starting_structure": "a calculated one from the Alexandria database"}, "values": {"plasma_frequency_eV": 5.92, "rms_fermi_velocity_1e5_m_per_s": 9.09, "resistivity_times_mean_free_path_1e-16_ohm_m2": 13.7, "lowest_plasma_frequency_eV": 4.24, "highest_plasma_frequency_eV": 6.81, "resistivity_times_mean_free_path_along_best_axis_1e-16_ohm_m2": 10.8, "resistivity_times_mean_free_path_along_worst_axis_1e-16_ohm_m2": 23.2}, "ground_state": {"method": "r²SCAN", "program": "dft", "energy_above_hull_meV_per_atom": 102, "magnetic_order": "none"}, "notes_on_the_results": {"notes": ["The plasma frequency is 6.81 eV along c, 6.40 along a and 4.24 along b, with a root mean square of 5.92. On their own k-mesh, these sums have 0.30 states per eV and atom at the Fermi level.", "The resistivity times λ is 10.8 × 10⁻¹⁶ Ω m² along c, 11.9 along a and 23.2 along b, with a harmonic mean of 13.7."]}, "run_times": {"this_property": ["r²SCAN single point with band energies, 17 runs (12 atoms, 200 k-points): from 8 s (bands at 77 k-points) to 63 s (bands at 1,632 k-points) on 16 vCPUs (Intel Xeon), summing to 11 min.", "BoltzTraP2, band interpolation and Boltzmann transport, 4 runs (12 atoms, 6 bands): from 13 s (77 irreducible k-points) to 19 s (1,129 irreducible k-points) on 4 vCPUs (AMD EPYC), summing to 62 s.", "BoltzTraP2, band interpolation and Boltzmann transport, 2 runs (12 atoms, 6 bands): 37 s (3,263 irreducible k-points) and 6.0 min (9,151 irreducible k-points) on 32 vCPUs.", "Together these used 6.5 vCPU-hours."]}}